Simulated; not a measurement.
{"formula": "Sc2V3O8", "space_group": "P-1", "property": "surface energy and band edges", "of": {"face": "(0 0 1)", "termination": "Sc, with 2 O at 1.12 Å beneath it as cut"}, "method": {"name": "r²SCAN+U (U = 1 eV on V) on a slab, with HSE06 for the band edges that are marked so", "program": "dft", "known_error": "Magnets with a gap are untested, and on ten faces of other crystals ionisation energies were on average 0.8 eV too low in r²SCAN and 0.4 eV off in HSE06, and up to 1.7 and 1.1 too low. No slab in those tests had a U."}, "notes": ["The slab was started in the crystal's magnetic order, and no other was tried at the face.", "The band edges are the crystal's own, and leave out the face's states in the gap.", "The moments are sizes, for each element's outermost atoms, however deep those lie. Each is within a sphere whose radius is about 0.4 of its atom's shortest bond, so a change in that bond at the face changes the value by that alone.", "The cut breaks 20.9 Sc–O (2.13 to 2.21 Å) bonds per nm², for the two new faces together.", "The slab is bare and stoichiometric. A learned potential (PET-OMat) chose its cut and starting positions, from which r²SCAN+U relaxed it, with its middle held. A reconstruction may have been missed.", "The remaining notes are on the crystal's structure and ground state.", "In our tests on oxides, the gap in r²SCAN with a U missed measured ones by 0.5 eV on average, and was about as often too wide as too narrow.", "r²SCAN+U can choose the wrong magnetic order, or give one to a crystal that really has none.", "With a U, an order of the d orbitals can distort a crystal far more than it really does."], "caution": "Some of these results are doubtful; see the notes after them.", "values": {"surface_energy_J_per_m2": 1.71, "ionisation_energy_eV": 2.17, "electron_affinity_eV": 1.08, "ionisation_energy_hse06_eV": 2.65, "electron_affinity_hse06_eV": 0.64, "gap_at_face_eV": 0.67, "filled_surface_states_above_valence_top_eV": 0.16, "empty_surface_states_below_conduction_bottom_eV": 0.25, "tensile_surface_stress_averaged_over_directions_N_per_m": -2.4, "outer_atoms_move_out_from_slab_middle_A": {"Sc": -0.49}, "moment_within_spheres_of_topmost_atoms_μB": {"V": 1.39}, "their_moment_within_spheres_in_the_crystal_μB": {"V": {"least": 1.1, "greatest": 1.48}}}, "structure": {"cell": {"a": 4.982, "b": 5.752, "c": 6.01, "alpha": 118.34, "beta": 107.87, "gamma": 90.22}, "sites": [["Sc", "2i", 0.1648, 0.7304, 0.4632], ["V", "1a", 0, 0, 0], ["V", "2i", 0.4979, 0.7362, 0.0091], ["O", "2i", 0.0917, 0.1136, 0.7626], ["O", "2i", 0.0919, 0.6477, 0.7621], ["O", "2i", 0.4139, 0.6191, 0.2195], ["O", "2i", 0.4313, 0.1157, 0.2154]], "relaxed_in": "r²SCAN+U (U = 1 eV on V)", "starting_structure": "a calculated one from the Alexandria database", "slab": {"atoms": 130, "thickness_A": 24.8, "surface_cell": {"a": 7.59, "b": 7.62, "gamma": 81.8}}}, "ground_state": {"method": "r²SCAN+U", "program": "dft", "energy_above_hull_meV_per_atom": 9, "magnetic_order": "antiferromagnetic"}, "notes_on_the_results": {"notes": ["The lowest of the face's empty states lies only 1.33 eV under the vacuum level, and so may reach well outside the face.", "In HSE06 the crystal and the slab may have their open shells in different states, so its band edges are less sure.", "In the slab's middle, the orbitals that have a U started from the crystal's own filling. Near its faces they went on from a thinner slab's, which had started from that too. The free atoms were slightly shaken. Some or all of the outer V ions ended in another filling than the crystal's. The outer ions' other fillings weren't searched, and one may lie lower.", "The remaining notes are on the crystal's structure and ground state.", "The crystal's relaxation began in space group C2/m with 13 atoms in the primitive cell, and didn't keep that symmetry.", "Against the structure on which the magnetic orders were first compared, the lowest one's relaxation shifts atoms by up to 0.06 Å."]}, "run_times": {"this_property": ["The learned potential PET-OMat, first guess at the structure, which DFT may not use (26 atoms): 12 s on 4 vCPUs (AMD EPYC).", "The learned potential PET-OMat, screening and relaxations of candidate slabs, 4 runs: from 1.7 min (at most 96 atoms, 1 face) to 8.7 min (at most 200 atoms, 7 faces) on 16 vCPUs (AMD EPYC), summing to 18 min.", "r²SCAN+U relaxation in a fixed cell, 12 runs (spin-polarised): from 52 s (26 atoms, 45 k-points, 7 steps) to 14 min (130 atoms, 12 k-points, cell with vacuum, 9 steps) on 16 vCPUs (AMD EPYC), summing to 70 min.", "r²SCAN+U single point, 15 runs (spin-polarised): from 11 s (26 atoms, 60 k-points) to 8.5 min (130 atoms, 20 k-points, cell with vacuum) on 16 vCPUs (AMD EPYC), summing to 32 min.", "r²SCAN+U single point with band energies, 4 runs (spin-polarised): from 9 s (26 atoms, 30 k-points, bands at 1 k-point) to 12 min (130 atoms, 20 k-points, bands at 20 k-points, cell with vacuum) on 16 vCPUs (AMD EPYC), summing to 33 min.", "HSE06 single point with band energies (26 atoms, 30 k-points, bands at 3 k-points, spin-polarised): 76 s on 16 vCPUs (AMD EPYC).", "HSE06 single point, 3 runs (78 atoms, spin-polarised, cell with vacuum): from 2.2 h (6 k-points) to 4.1 h (9 k-points) on 32 vCPUs (AMD EPYC), summing to 8.7 h.", "HSE06 single point, with its SCF unconverged (78 atoms, 9 k-points, spin-polarised, cell with vacuum): 11 min on 32 vCPUs (AMD EPYC).", "Together these used 326 vCPU-hours.", "These runs were for 3 cuts of its faces together."]}}